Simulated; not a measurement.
{"series": "Hf0.5Zr0.5O2 with n Si on cation sites, in a cell of 32 formula units, as a (111) film at -2% strain", "what_changes": "the number n", "about": "These values are gathered from the members' own records, and the series may have further members that aren't given here. A pair of members is compared in the methods that have both. The methods disagree on it if two put it in opposite orders, each by more than any stated margin, and it's otherwise too close to tell if one is within that margin. Signs are counted likewise. A percentage is null where the mean size is within the margin. Agreement between methods doesn't show that they're right.", "quantities": [{"quantity": "the monoclinic (P2₁/c) phase's energy over that of the polar phase in the film's named orientation, in meV per formula unit"}, {"quantity": "the tetragonal (P4₂/nmc) phase's energy over that of the polar phase in the film's named orientation, in meV per formula unit"}, {"quantity": "the best-oriented polar phase's energy over that of the polar phase in the film's named orientation, in meV per formula unit"}, {"quantity": "the polar phase's gap, in eV", "methods_and_checks": ["DFT, from structures that the learned potential PET-MAD proposed. Each semilocal functional has its own relaxations, and any other method is a single point on those of r²SCAN+rVV10. A film is a bulk cell, strained from its own composition's stress-free polar phase. The gap counts a defect's level. The nearest checks against measurements follow. The HSE06 gap, against a film of Hf0.5Zr0.5O2: 6% too high on 1 value (mark 10%). This met our marks."], "agreement": {"margin": 0.03, "all methods": {"on_each_pair's_order": {"agree": 0, "disagree": 0, "too_close_to_tell": 1}}, "r²SCAN against r²SCAN+rVV10": {"on_each_pair's_order": {"agree": 0, "disagree": 0, "too_close_to_tell": 1}, "mean_difference": -0.005, "mean_absolute_difference_as_percent_of_the_mean_size": 0.3}, "PBEsol against r²SCAN+rVV10": {"on_each_pair's_order": {"agree": 0, "disagree": 0, "too_close_to_tell": 1}, "mean_difference": -0.56, "mean_absolute_difference_as_percent_of_the_mean_size": 12.2}, "LDA against r²SCAN+rVV10": {"on_each_pair's_order": {"agree": 0, "disagree": 0, "too_close_to_tell": 1}, "mean_difference": -0.54, "mean_absolute_difference_as_percent_of_the_mean_size": 11.8}, "HSE06 against r²SCAN+rVV10": {"on_each_pair's_order": {"agree": 0, "disagree": 0, "too_close_to_tell": 1}, "mean_difference": 1.14, "mean_absolute_difference_as_percent_of_the_mean_size": 24.7}}}, {"quantity": "the barrier to uniform reversal by the tetragonal structure, in meV per formula unit"}, {"quantity": "the polarisation that reverses by the tetragonal structure, in μC/cm²", "methods_and_checks": ["DFT, from structures that the learned potential PET-MAD proposed. Each semilocal functional has its own relaxations, and any other method is a single point on those of r²SCAN+rVV10. A film is a bulk cell, strained from its own composition's stress-free polar phase. The nearest checks against measurements follow, for r²SCAN+rVV10. The polarisation by the tetragonal route, against spontaneous ones inferred from Y-doped HfO2 films: 12% off on 3 values (mark 20%). This met our marks. That polarisation, against √3 times the remanent one of (111) HfO2 films with Ce, Y or Zr: 2.1 times as large on 5 values (mark 20%); the changes are 46% off; 2 of 2 go the right way. This missed our marks. A remanent value counts only the part of a film that is polar and switches."], "agreement": {"margin": 0.3, "all methods": {"on_each_pair's_order": {"agree": 1, "disagree": 0}}, "r²SCAN against r²SCAN+rVV10": {"on_each_pair's_order": {"agree": 1, "disagree": 0}, "mean_difference": -2.35, "mean_absolute_difference_as_percent_of_the_mean_size": 4.8}, "PBEsol against r²SCAN+rVV10": {"on_each_pair's_order": {"agree": 1, "disagree": 0}, "mean_difference": 0.55, "mean_absolute_difference_as_percent_of_the_mean_size": 1.1}}}]}